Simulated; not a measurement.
{"subject": "A step of wet etching: the Si–O bond of Si(OH)₂F–OSi(OH)₃, attacked in water by HF₂⁻, with 1 further water molecule", "context": "The cluster is a free molecule that stands for one site of SiO₂, with no lattice to hold it. The etchant is met in buffered and dilute HF. Clusters and etchants are crossed systematically, so this needn't be a workable etch, and one step's rate isn't a film's etch rate.", "cluster_smiles": "O[Si](O)(O)[O:2][Si:1](O)(O)F", "etchant_smiles": "[F-:3].F", "numbered_atoms": "1 is the centre, 2 leaves it, and 3 or an atom like it attacks. Protons on N, O, S and halogens are free to move, so the names are of the starting forms.", "total_charge": -1, "method": {"search": "A learned potential (OrbMol-v2), with a correction for the solvent that we fitted to DFT, searched at random for the complexes, intermediates and saddles, with protons passing directly or by way of the other molecules. It kept only paths on which the named etchant breaks the named bond, though a water may bind the centre too, and which leave the cluster's other bonds whole. So an attack by another of the molecules, on another bond or on a capping group may be faster. Most of that search ran on a quicker network that we taught to copy the potential, which then refined the lowest. All structures are closed shells, so no path by way of radicals, or of the solid's own electrons and holes, was searched.", "structures_and_vibrations": "B3LYP-D4 in PySCF, in a C-PCM continuum of water with SMD's radii (but at least 2 Å for metals), then converged the lowest candidates, followed each saddle downhill to both its ends by relaxations in short steps, and gave the vibrations, by differences of its forces. Its basis is def2-SVP on H to F, and def2-TZVP on heavier atoms without the main groups' f functions, with diffuse functions on N, chalcogens and halogens. Every structure, vibration and energy here is from DFT or beyond. ", "energies": "Final energies are single points by PySCF, in the def2-TZVPD basis with density fitting, in SMD's continuum of water at 25 °C, with SMD18's radii for Br and I and at least 2 Å for each metal. Elements past Kr have def2's scalar-relativistic core potentials, and there is no other relativity, no spin–orbit coupling and no counterpoise correction. The second continuum is C-PCM, with 1.2 times the van der Waals radii (1.32 Å for H, and at least 2.4 Å for metals) and no surface tensions. The values in a vacuum are on the same structures. There most ions with two or more negative charges don't bind their last electrons, which only the basis holds in. CCSD(T) is a composite estimate of its basis limit in a vacuum, with ωB97M-V's solvation energy added: Hartree–Fock in quadruple zeta, MP2's correlation extrapolated from triple and quadruple zeta (both by PySCF), and Psi4's DLPNO-CCSD(T) less its local MP2 in triple zeta, with its normal cut-offs, but for a tight one on pairs and looser ones on triples. The bases are jun-cc-pV(n+d)Z for H, B to F and Al to Cl, cc-pwCVnZ for the d block, and aug-cc-pwCVnZ less its highest diffuse shell for the heavier p block, with core potentials from Cu on. The d block's outer cores and the heavier p block's d shells are correlated, and other cores are frozen. On 14 small reactions of ours, the local approximation was 0.014 eV (0.6% of their mean size) from canonical CCSD(T) on average, and at most 0.04 eV (3%), and bound every complex a little too weakly.", "charges_and_bond_orders": "Charges, Wiberg's bond orders (both in intrinsic atomic orbitals) and frontier levels are ωB97M-V's in SMD. Atoms are numbered by their lines in that point's own structure, and angles are in degrees.", "free_energies": "A free energy adds to each method's energy the zero-point and thermal terms of a rigid rotor and harmonic oscillator, with Grimme's free-rotor entropy for soft modes, at 1 mol/L. Each state is the lowest arrangement that was found for it, with no symmetry number or entropy of conformers, so values are for one bond. Changes of conformer and of hydrogen bonds, the moves of protons away from an intermediate's centre or within the reactants' and products' complexes, and a metal's uptake of water are all taken to be fast.", "barriers_and_rates": "The barrier is the largest rise in free energy along the path, from the separate reactants, their complex, or any intermediate that is reached before that rise's top. B3LYP-D4, with estimated thermal terms, judges which minima off the path are so reached. But where such a minimum seemed deep enough to raise the barrier, and its way in lay within about 30 kJ/mol of that top, ωB97M-V at 25 °C settles it for all methods. Every method's barrier is along the path that is lowest by ωB97M-V, which needn't be its own lowest. Rates are Eyring's, with no tunnelling or recrossing. The continuum is that of pure water at 25 °C at every temperature, which is a rough stand-in for a hot or concentrated bath, and its own entropy is counted in the energy. Bringing molecules together costs a gas's entropy here, so a barrier from the separate reactants probably grows too fast with temperature, by roughly 15 kJ/mol in 100 K, and these rates give no reliable activation energy."}, "known_errors": "These calculations missed their check against measurements, in every method. On 31 measured rates of molecules in water, ωB97M-V's barriers are 13 kJ/mol (17%) off on average, which is over a hundredfold in rate. It orders 49 of 53 clearly different pairs of molecules' rates rightly, but its differences are about as far off as the measured ones are large. Against 19 etch rates of Si, Ge and their compounds, each taken as one site's barrier, it's 27 kJ/mol (30%) off, and orders only 16 of 21 clear pairs rightly, so it doesn't predict selectivities. Its 22 activation energies are 30 kJ/mol (51%) too low on average. No molecule tested an oxidation, fluoride's attack on Si, or any bond of Si or Ge but Si–O, and nothing tested HfO₂, ZrO₂, a low-k film or any III–V compound but AlN. For Si–O bonds, ωB97M-V's barriers are 13 kJ/mol (19%) too high on average for four methylsiloxanes with H₃O⁺ and OH⁻, but 30 (30%) too low against six etch rates of silica. The continuum alone hydrates a small ion too weakly, so with few waters the separate reactants lie too high, by tens of kJ/mol where there are none, and the levels above them are too low. The barrier can still be much higher, with so little water to carry a proton or hydrate the group that leaves. In our own tests, three new searches in place of the one, with an earlier and less thorough way of following them up, moved 102 barriers by 4 kJ/mol (6%) on average, 13 of them by over 10, and by at most 26. Converging and vibrating the structures again in a triple-zeta basis on every atom moved 21 smaller cases' barriers by 1.2 kJ/mol (1.4%) on average, and by at most 4. The forces leave out the grid's response. Adding it, on a finer grid, moved 34 structures' free energies by 0.3 kJ/mol on average (0.4% of a typical barrier), and by at most 3.", "separate_reactants": {"about": "The zero of every level is the cluster alone at 1 mol/L, and the etchant together with its waters at 1 mol/L, each in the continuum.", "cluster": {"centre": "Si6", "centre's_charge": 2.04, "centre's_neighbours": [{"atoms": "Si6–O5", "group": "O(Si), which leaves", "length_ang": 1.609, "bond_order": 0.73, "charge": -1.03, "hydrogen_bonds_accepted": 0}, {"atoms": "Si6–O7", "group": "OH", "length_ang": 1.621, "bond_order": 0.78, "charge": -0.91, "hydrogen_bonds_accepted": 0, "angle_from_the_leaving_atom": 114}, {"atoms": "Si6–O8", "group": "OH", "length_ang": 1.618, "bond_order": 0.78, "charge": -0.91, "hydrogen_bonds_accepted": 0, "angle_from_the_leaving_atom": 109}, {"atoms": "Si6–F9", "group": "F", "length_ang": 1.608, "bond_order": 0.63, "charge": -0.58, "hydrogen_bonds_accepted": 0, "angle_from_the_leaving_atom": 106}], "highest_filled_eV": -11.588, "lowest_empty_eV": 0.46, "imaginary_modes_counted_as_real_per_cm": ["20i"]}, "etchant_with_its_waters": {"molecules": "HF₂⁻ + H₂O", "highest_filled_eV": -11.22, "imaginary_modes_counted_as_real_per_cm": ["16i"]}}, "mechanism": "associative: the centre takes a new group, and the bond breaks afterwards", "lowest_path_found": [{"point": "the reactants' complex", "molecules": "Si₂H₅O₆F + HF₂⁻ + H₂O", "free_energy_at_25_C_kJ_per_mol": {"ωB97M-V": -9.2, "PBE0-D3(BJ)": -14.1, "r²SCAN-D4": -19.6, "LC-ωPBE-D3(BJ)": -2.4, "CCSD(T)": -6.8, "ωB97M-V in C-PCM": -11.2}, "energy_without_thermal_terms_by_ωB97M-V_kJ_per_mol": -82.2, "centre": "Si6", "centre's_charge": 2.01, "centre's_neighbours": [{"atoms": "Si6–O5", "group": "O(Si), which leaves", "length_ang": 1.618, "bond_order": 0.72, "charge": -1.03, "hydrogen_bonds_accepted": 0}, {"atoms": "Si6–O7", "group": "OH", "length_ang": 1.62, "bond_order": 0.78, "charge": -0.94, "hydrogen_bonds_accepted": 0, "angle_from_the_leaving_atom": 112}, {"atoms": "Si6–O8", "group": "OH", "length_ang": 1.621, "bond_order": 0.78, "charge": -0.94, "hydrogen_bonds_accepted": 0, "angle_from_the_leaving_atom": 111}, {"atoms": "Si6–F9", "group": "F", "length_ang": 1.605, "bond_order": 0.62, "charge": -0.59, "hydrogen_bonds_accepted": 0, "angle_from_the_leaving_atom": 108}]}, {"point": "saddle 1", "what": "Between the two ends of its descents, Si6–F10 forms.", "unstable_mode_per_cm": "178i", "that_mode_mostly_changes": ["Si6–F10"], "free_energy_at_25_C_kJ_per_mol": {"ωB97M-V": 13.7, "PBE0-D3(BJ)": 17.7, "r²SCAN-D4": 8.6, "LC-ωPBE-D3(BJ)": 23.7, "CCSD(T)": 18.6, "ωB97M-V in C-PCM": 13.0}, "energy_without_thermal_terms_by_ωB97M-V_kJ_per_mol": -57.8, "centre": "Si6", "centre's_charge": 1.97, "centre's_neighbours": [{"atoms": "Si6–O5", "group": "O(Si), which leaves", "length_ang": 1.625, "bond_order": 0.71, "charge": -1.03, "hydrogen_bonds_accepted": 0}, {"atoms": "Si6–O7", "group": "OH", "length_ang": 1.652, "bond_order": 0.72, "charge": -0.89, "hydrogen_bonds_accepted": 1, "angle_from_the_leaving_atom": 116}, {"atoms": "Si6–O8", "group": "OH", "length_ang": 1.637, "bond_order": 0.77, "charge": -0.91, "hydrogen_bonds_accepted": 0, "angle_from_the_leaving_atom": 117}, {"atoms": "Si6–F9", "group": "F", "length_ang": 1.64, "bond_order": 0.56, "charge": -0.62, "hydrogen_bonds_accepted": 0, "angle_from_the_leaving_atom": 101}, {"atoms": "Si6–F10", "group": "F", "length_ang": 2.204, "bond_order": 0.2, "charge": -0.62, "hydrogen_bonds_accepted": 1, "angle_from_the_leaving_atom": 85}]}, {"point": "intermediate 1", "what": "an adduct", "molecules": "Si₂H₅O₆F₂⁻ + HF + H₂O", "free_energy_at_25_C_kJ_per_mol": {"ωB97M-V": -3.2, "PBE0-D3(BJ)": 2.6, "r²SCAN-D4": -5.7, "LC-ωPBE-D3(BJ)": 5.7, "CCSD(T)": -2.8, "ωB97M-V in C-PCM": -4.8}, "energy_without_thermal_terms_by_ωB97M-V_kJ_per_mol": -78.0, "centre": "Si6", "centre's_charge": 1.96, "centre's_neighbours": [{"atoms": "Si6–O5", "group": "O(Si), which leaves", "length_ang": 1.665, "bond_order": 0.67, "charge": -1.03, "hydrogen_bonds_accepted": 0}, {"atoms": "Si6–O7", "group": "OH", "length_ang": 1.68, "bond_order": 0.68, "charge": -0.89, "hydrogen_bonds_accepted": 1, "angle_from_the_leaving_atom": 118}, {"atoms": "Si6–O8", "group": "OH", "length_ang": 1.693, "bond_order": 0.65, "charge": -0.83, "hydrogen_bonds_accepted": 1, "angle_from_the_leaving_atom": 119}, {"atoms": "Si6–F9", "group": "F", "length_ang": 1.696, "bond_order": 0.5, "charge": -0.65, "hydrogen_bonds_accepted": 0, "angle_from_the_leaving_atom": 92}, {"atoms": "Si6–F10", "group": "F", "length_ang": 1.73, "bond_order": 0.47, "charge": -0.65, "hydrogen_bonds_accepted": 0, "angle_from_the_leaving_atom": 92}]}, {"point": "saddle 2", "what": "Between the two ends of its descents, Si6–O5 breaks and H18 moves from F11 to O5.", "unstable_mode_per_cm": "139i", "that_mode_mostly_changes": ["F11–H18", "O5–H18"], "free_energy_at_25_C_kJ_per_mol": {"ωB97M-V": 29.1, "PBE0-D3(BJ)": 31.7, "r²SCAN-D4": 18.6, "LC-ωPBE-D3(BJ)": 38.3, "CCSD(T)": 31.8, "ωB97M-V in C-PCM": 28.8}, "energy_without_thermal_terms_by_ωB97M-V_kJ_per_mol": -43.1, "centre": "Si6", "centre's_charge": 1.97, "centre's_neighbours": [{"atoms": "Si6–O5", "group": "OH(Si), which leaves", "length_ang": 1.987, "bond_order": 0.35, "charge": -0.92, "hydrogen_bonds_accepted": 0}, {"atoms": "Si6–O7", "group": "OH", "length_ang": 1.647, "bond_order": 0.75, "charge": -0.92, "hydrogen_bonds_accepted": 0, "angle_from_the_leaving_atom": 90}, {"atoms": "Si6–O8", "group": "OH", "length_ang": 1.646, "bond_order": 0.75, "charge": -0.93, "hydrogen_bonds_accepted": 0, "angle_from_the_leaving_atom": 88}, {"atoms": "Si6–F9", "group": "F", "length_ang": 1.672, "bond_order": 0.53, "charge": -0.64, "hydrogen_bonds_accepted": 0, "angle_from_the_leaving_atom": 177}, {"atoms": "Si6–F10", "group": "F", "length_ang": 1.632, "bond_order": 0.59, "charge": -0.6, "hydrogen_bonds_accepted": 0, "angle_from_the_leaving_atom": 85}], "other_changing_bonds": [{"atoms": "O5–H18", "length_ang": 1.149, "bond_order": 0.47}, {"atoms": "F11–H18", "length_ang": 1.201, "bond_order": 0.35}]}, {"point": "the products' complex", "molecules": "SiH₂O₂F₃⁻ + SiH₄O₄ + H₂O", "free_energy_at_25_C_kJ_per_mol": {"ωB97M-V": -22.1, "PBE0-D3(BJ)": -16.2, "r²SCAN-D4": -26.5, "LC-ωPBE-D3(BJ)": -9.3, "CCSD(T)": -24.3, "ωB97M-V in C-PCM": -20.5}, "energy_without_thermal_terms_by_ωB97M-V_kJ_per_mol": -101.8, "centre": "Si6", "centre's_charge": 2.01, "centre's_neighbours": [{"atoms": "Si6–O5", "group": "OH(Si), which leaves", "length_ang": 4.627, "bond_order": 0, "charge": -0.95, "hydrogen_bonds_accepted": 0}, {"atoms": "Si6–O7", "group": "OH", "length_ang": 1.675, "bond_order": 0.68, "charge": -0.88, "hydrogen_bonds_accepted": 1}, {"atoms": "Si6–O8", "group": "OH", "length_ang": 1.671, "bond_order": 0.69, "charge": -0.88, "hydrogen_bonds_accepted": 1}, {"atoms": "Si6–F9", "group": "F", "length_ang": 1.638, "bond_order": 0.59, "charge": -0.6, "hydrogen_bonds_accepted": 0}, {"atoms": "Si6–F10", "group": "F", "length_ang": 1.709, "bond_order": 0.48, "charge": -0.62, "hydrogen_bonds_accepted": 1}, {"atoms": "Si6–F11", "group": "F", "length_ang": 1.706, "bond_order": 0.51, "charge": -0.65, "hydrogen_bonds_accepted": 0}]}], "barrier": {"at_25_C_kJ_per_mol": {"ωB97M-V": 38.2, "PBE0-D3(BJ)": 45.8, "r²SCAN-D4": 38.2, "LC-ωPBE-D3(BJ)": 40.7, "CCSD(T)": 38.6, "ωB97M-V in C-PCM": 40.1}, "range_over_the_methods_kJ_per_mol": 7.6, "that_range_as_percent_of_ωB97M-V's_barrier": 20, "by_ωB97M-V_it_runs": "from the reactants' complex to saddle 2", "its_parts_by_ωB97M-V_kJ_per_mol": {"energy_in_a_vacuum": 68.7, "the_continuum": -29.6, "zero_point_energy": -2.2, "thermal_enthalpy": -1.5, "minus_T_times_entropy": 2.7}, "the_same_rise_by_the_structures'_B3LYP-D4_kJ_per_mol": 58.1}, "rates": [{"celsius": 25, "barrier_by_ωB97M-V_kJ_per_mol": 38.2, "log10_of_the_rate_per_second_with_1_mol_per_L_of_etchant": {"ωB97M-V": 6.1, "PBE0-D3(BJ)": 4.8, "r²SCAN-D4": 6.1, "LC-ωPBE-D3(BJ)": 5.7, "CCSD(T)": 6.0, "ωB97M-V in C-PCM": 5.8}, "log10_of_the_dilute_rate_constant_from_the_separate_reactants_by_ωB97M-V_L_per_mol_s": 7.7}, {"celsius": 80, "barrier_by_ωB97M-V_kJ_per_mol": 40.5, "log10_of_the_rate_per_second_with_1_mol_per_L_of_etchant": {"ωB97M-V": 6.9, "PBE0-D3(BJ)": 6.1, "r²SCAN-D4": 7.2, "LC-ωPBE-D3(BJ)": 5.5, "CCSD(T)": 6.5, "ωB97M-V in C-PCM": 6.9}}], "net_reaction": {"about": "That bond's reaction with the neutral reagent, between separate molecules in the continuum with no explicit water, each at 1 mol/L but for water, which is pure. Against eight measured equilibria, ωB97M-V's net reactions are 28 kJ/mol (109%) too favourable for the four in which HF replaces a borate's OH, and 6 (47%) off on average for the rest. Against the NBS tables (Wagman et al., J. Phys. Chem. Ref. Data 11, Suppl. 2, 1982), ωB97M-V in SMD hydrates a lone HF 14 kJ/mol (43%) too weakly, and a water 4 kJ/mol (16%) too strongly, which by itself makes the side with HF too high.", "smiles": "F + O[Si](O)(O)O[Si](O)(O)F >> O[Si](O)(F)F + O[Si](O)(O)O", "free_energy_at_25_C_kJ_per_mol": {"ωB97M-V": -26.9, "PBE0-D3(BJ)": -25.4, "r²SCAN-D4": -29.9, "LC-ωPBE-D3(BJ)": -23.7, "CCSD(T)": -26.3, "ωB97M-V in C-PCM": -23.3}, "energy_without_thermal_terms_by_ωB97M-V_kJ_per_mol": -18.4}, "starts_in_the_search": 9839, "series": ["Si–OSi(OH)₃, with OH or F on the centre, in which what changes is the number of F groups on the centre", "M(OH)₂F–OM(OH)₃, in which what changes is the element M", "Si(OH)₂F–OSi(OH)₃ with each etchant"], "structures_ang": {"the separate cluster": ["O -1.373 -2.008 1.056", "Si -1.193 -0.834 -0.059", "O -0.459 -1.336 -1.431", "O -2.723 -0.322 -0.278", "O -0.245 0.373 0.488", "Si 1.176 1.127 0.499", "O 1.483 1.993 -0.837", "O 2.341 0.025 0.709", "F 1.125 2.130 1.755", "H -0.593 -2.498 1.358", "H -0.848 -2.066 -1.935", "H -2.898 0.391 -0.910", "H 0.929 2.752 -1.075", "H 3.277 0.275 0.660"], "the reactants' complex": ["O -0.098 1.737 1.557", "Si 1.213 1.228 0.733", "O 1.245 1.689 -0.828", "O 2.543 1.912 1.383", "O 1.289 -0.407 0.819", "Si 0.619 -1.852 0.538", "O -0.773 -2.030 1.347", "O 0.528 -2.163 -1.051", "F 1.599 -2.977 1.129", "F -2.722 0.410 -1.104", "F -2.162 0.162 1.130", "O -0.353 0.053 -2.320", "H -0.929 1.205 1.454", "H 0.691 1.168 -1.461", "H 2.642 1.915 2.347", "H -1.389 -1.249 1.328", "H 0.207 -1.424 -1.631", "H -2.486 0.301 -0.089", "H -1.272 0.203 -1.994", "H -0.391 0.119 -3.287"], "saddle 1": ["O 1.259 0.688 2.925", "Si 0.422 -0.085 1.748", "O 1.104 -1.547 1.531", "O -1.114 -0.213 2.278", "O 0.440 0.792 0.374", "Si 0.508 0.812 -1.250", "O -0.220 -0.450 -2.028", "O 0.670 2.276 -1.963", "F 2.046 0.300 -1.496", "F -1.587 1.488 -1.129", "F -2.770 1.331 0.850", "O 0.333 -2.857 -0.706", "H 2.219 0.775 2.826", "H 0.840 -2.082 0.735", "H -1.787 0.350 1.831", "H -1.185 -0.366 -2.080", "H -0.146 2.801 -1.967", "H -2.233 1.410 -0.050", "H 0.136 -2.097 -1.298", "H 1.067 -3.326 -1.134"], "intermediate 1": ["O 2.169 -0.890 -2.561", "Si 1.222 -1.069 -1.238", "O 2.209 -1.574 -0.020", "O 0.125 -2.188 -1.678", "O 0.500 0.332 -0.830", "Si -0.370 0.915 0.465", "O -1.993 0.492 0.570", "O 0.410 1.853 1.638", "F -0.738 2.352 -0.357", "F -0.007 -0.493 1.404", "F 0.749 4.278 1.797", "O -2.330 -2.001 -0.574", "H 2.987 -0.380 -2.471", "H 1.822 -1.463 0.865", "H -0.782 -2.152 -1.269", "H -2.588 1.127 0.145", "H 0.787 1.359 2.382", "H 0.602 3.300 1.713", "H -2.303 -1.135 -0.101", "H -2.471 -2.663 0.119"], "saddle 2": ["O 0.072 1.588 1.767", "Si 0.188 1.378 0.166", "O -1.145 1.816 -0.690", "O 1.409 2.296 -0.407", "O 0.339 -0.220 -0.198", "Si 0.586 -1.123 -1.950", "O -0.585 -0.165 -2.601", "O 0.292 -2.558 -1.198", "F 0.881 -1.874 -3.415", "F 2.103 -0.522 -1.887", "F 0.022 -1.881 1.427", "O -1.111 -0.297 3.245", "H -0.432 0.943 2.339", "H -1.337 2.751 -0.859", "H 2.272 2.262 0.032", "H -1.006 0.508 -2.034", "H 0.122 -2.562 -0.237", "H 0.198 -0.983 0.649", "H -2.078 -0.326 3.180", "H -0.788 -1.031 2.669"], "the products' complex": ["O -1.518 -0.505 1.757", "Si -1.960 0.740 0.799", "O -0.838 1.940 0.835", "O -3.354 1.279 1.471", "O -2.255 0.286 -0.741", "Si 2.109 -0.897 0.241", "O 1.003 -1.404 1.392", "O 1.753 -0.788 -1.389", "F 3.586 -0.401 0.749", "F 1.532 0.699 0.436", "F 2.709 -2.484 0.056", "O -0.273 0.651 -2.500", "H -0.595 -0.849 1.651", "H 0.083 1.643 0.684", "H -3.933 1.840 0.934", "H 1.034 -2.356 1.571", "H 1.958 -1.585 -1.899", "H -1.534 0.437 -1.414", "H 0.498 0.172 -2.107", "H -0.005 1.582 -2.525"]}, "run_times": ["search by a learned potential (OrbMol-v2) plus a model of solvation, 2 runs (14 to 20 atoms): 110 to 1,277 s each on 16 vCPUs (AMD EPYC, Intel Xeon).", "convergence of saddles, with the descents to their ends, by B3LYP-D4 in C-PCM water, in PySCF, 4 runs (20 atoms): 350 to 1,141 s each on 8 vCPUs (AMD EPYC, Intel Xeon).", "relaxation of the lowest candidates by B3LYP-D4 in C-PCM water, in PySCF, 4 runs (14 to 20 atoms): 275 to 329 s each on 8 vCPUs (AMD EPYC, Intel Xeon).", "vibrations by B3LYP-D4 in C-PCM water, in PySCF, 6 runs (14 to 20 atoms): 184 to 604 s each on 16 vCPUs (AMD EPYC, Intel Xeon).", "def2-TZVPD single points in PySCF, in four functionals in SMD water, and in ωB97M-V also in C-PCM and a vacuum, 12 runs (2 to 20 atoms): 11 to 761 s each on 4 vCPUs (AMD EPYC, Intel Xeon).", "search by a learned potential (OrbMol-v2) plus a model of solvation, 4 runs (2 to 9 atoms): 11 to 308 s each on 4 vCPUs (AMD EPYC).", "relaxation of the lowest candidates by B3LYP-D4 in C-PCM water, in PySCF, 4 runs (2 to 9 atoms): 12 to 71 s each on 4 vCPUs (AMD EPYC).", "vibrations by B3LYP-D4 in C-PCM water, in PySCF, 4 runs (2 to 9 atoms): 7 to 62 s each on 4 vCPUs (AMD EPYC)."]}